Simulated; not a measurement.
{"formula": "C18H26N2O14S2", "space_group": "P-1", "property": "effective masses", "method": {"name": "r²SCAN+rVV10 without spin–orbit coupling or phonons, as the bare bands' conductivity masses, averaged over each edge's carriers at 300 K", "program": "The DFT code and BoltzTraP2 26.3.1"}, "notes": ["A carrier's mass is the harmonic mean over directions.", "The distance to the next band is the least at one k-point, among the states within 0.1 eV of the edge.", "A density-of-states mass gives the effective density of states at 300 K, and can lie under the conductivity mass where a band isn't parabolic.", "Values are capped at 50 mₑ. A heavier mass is only rough, and the interpolation's noise can make it far too light.", "Coordinates of k are in the reciprocal axes of the conventional cell.", "The remaining notes are on the crystal's structure and ground state.", "In a crystal of molecules, the gap in r²SCAN+rVV10 was typically 35 to 45% narrower than by G₀W₀ in our tests."], "values": {"electron_mass_mₑ": 10, "electron_masses_by_direction_mₑ": {"at 14° from [110]": 4.8, "at 19° from a": 14, "normal to the ab plane": "over 50"}, "electron_density_of_states_mass_mₑ": 7.5, "effective_density_of_conduction_states_at_300_K_per_cm3": 5.2e+20, "conduction_bottom_at": "zone-boundary point k = (0, 0.5, −0.5)", "distance_to_the_next_conduction_band_eV": 0.17, "hole_mass_mₑ": 28, "hole_masses_by_direction_mₑ": {"along b": 9.9, "at 13° from the normal to the bc plane": "over 50", "at 15° from c": "over 50"}, "hole_density_of_states_mass_mₑ": 13, "effective_density_of_valence_states_at_300_K_per_cm3": 1.2e+21, "valence_top_at": "zone-boundary point k = (0.5, 0, −0.5)", "distance_to_the_next_valence_band_eV": 0.14}, "structure": {"cell": {"a": 6.746, "b": 6.999, "c": 12.548, "alpha": 97.59, "beta": 93.62, "gamma": 109.96}, "sites": [["C", "2i", 0.0606, 0.3573, 0.0562], ["C", "2i", 0.0746, 0.7552, 0.4948], ["C", "2i", 0.0805, 0.1352, 0.3142], ["C", "2i", 0.0868, 0.7149, 0.0482], ["C", "2i", 0.138, 0.9152, 0.6818], ["C", "2i", 0.1462, 0.2996, 0.501], ["C", "2i", 0.1563, 0.7028, 0.3936], ["C", "2i", 0.2141, 0.8603, 0.5873], ["C", "2i", 0.2217, 0.2434, 0.4047], ["H", "2i", 0.0258, 0.6448, 0.8731], ["H", "2i", 0, 0.7173, 0.1184], ["H", "2i", 0.1398, 0.0907, 0.2402], ["H", "2i", 0.1569, 0.2612, 0.0609], ["H", "2i", 0.2005, 0.8687, 0.048], ["H", "2i", 0.1997, 0.4218, 0.6468], ["H", "2i", 0.3036, 0.5801, 0.996], ["H", "2i", 0.307, 0.6236, 0.1305], ["H", "2i", 0.3826, 0.8992, 0.5837], ["H", "2i", 0.3916, 0.2893, 0.4029], ["H", "2i", 0.4198, 0.727, 0.334], ["H", "2i", 0.4146, 0.4848, 0.8407], ["H", "2i", 0.4493, 0.7227, 0.8563], ["O", "2i", 0.0413, 0.6195, 0.3074], ["O", "2i", 0.2117, 0.0531, 0.8889], ["O", "2i", 0.2849, 0.4069, 0.5868], ["O", "2i", 0.3639, 0.754, 0.4037], ["O", "2i", 0.4452, 0.6082, 0.8945], ["O", "2i", 0.4389, 0.2586, 0.7715], ["O", "2i", 0.4778, 0.9403, 0.8004], ["N", "2i", 0.2063, 0.5733, 0.0594], ["S", "2i", 0.3256, 0.047, 0.7953]], "relaxed_in": "r²SCAN+rVV10", "starting_structure": "a measured one from the Crystallography Open Database"}, "ground_state": {"method": "r²SCAN+rVV10", "program": "dft", "energy_above_hull_meV_per_atom": 155, "magnetic_order": "none"}, "notes_on_the_results": {"notes": ["Electrons, whose edge lies at the zone-boundary point k = (0, 0.5, −0.5): 4.77 mₑ at 14° from [110], 13.5 at 19° from a and 120 normal to the ab plane, with a harmonic mean of 10.3. Their density-of-states mass, with all bands and valleys, is 7.52 mₑ. At the edge's own wavevector, the next band lies 0.43 eV higher. Among the states within 0.1 eV of the edge, that vertical distance falls to about 0.17 eV.", "Holes, whose edge lies at the zone-boundary point k = (0.5, 0, −0.5): 9.95 mₑ along b, 190 at 13° from the normal to the bc plane and 900 at 15° from c, with a harmonic mean of 28.1. Their density-of-states mass, with all bands and valleys, is 13.4 mₑ. At the edge's own wavevector, the next band lies 0.27 eV lower. Among the states within 0.1 eV of the edge, that vertical distance falls to about 0.14 eV.", "The remaining notes are on the crystal's structure and ground state.", "Its volume ends 5% smaller than in the measured structure from which it began. The calculation leaves out thermal and zero-point expansion."], "on_the_method": {"known_error": "We have no test on crystals of molecules or on bands as narrow as its electrons' and holes', whose masses depend strongly on the functional, and whose real carriers often hop as small polarons."}}, "run_times": {"this_property": ["r²SCAN+rVV10 single point with band energies, 4 runs (62 atoms, 18 k-points): from 20 s (bands at 56 k-points) to 1.7 min (bands at 212 k-points) on 16 vCPUs, summing to 3.3 min.", "BoltzTraP2, band interpolation and Boltzmann transport (62 atoms, 4 bands, 228 irreducible k-points): 3 s on 4 vCPUs (AMD EPYC).", "Together these used 54 vCPU-minutes."]}}